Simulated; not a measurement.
{"formula": "C16H12CdN2O8", "space_group": "P2/c", "property": "band gap", "method": {"name": "HSE06, without phonons or spin–orbit coupling, but for the values that name the coupling", "program": "dft", "known_error": "In our tests on 150 semiconductors to which it gave 1 to 4 eV, HSE06 missed the measured gap by 0.3 eV on average, and was up to about 1 eV too narrow in ionic ones."}, "caution": "The crystal's structure or ground state is in some doubt; see the notes after the results.", "values": {"band_gap_eV": 3.95, "gap_type": "direct", "valence_top_at": "Γ", "conduction_bottom_at": "Γ", "least_direct_gap_eV": 3.95, "band_gap_with_spin_orbit_eV": 3.95}, "structure": {"cell": {"a": 8.092, "b": 7.826, "c": 13.348, "beta": 104.84}, "sites": [["N", "4g", 0.3601, 0.1689, 0.0845], ["H", "4g", 0.1408, 0.312, 0.0322], ["H", "4g", 0.1862, 0.0343, 0.97], ["H", "4g", 0.2419, 0.2992, 0.3078], ["H", "4g", 0.2973, 0.4092, 0.5802], ["H", "4g", 0.3609, 0.0878, 0.5446], ["H", "4g", 0.4172, 0.0325, 0.3558], ["Cd", "2e", 0, 0.8015, 0.25], ["C", "4g", 0.1596, 0.0549, 0.617], ["C", "4g", 0.2674, 0.0111, 0.0474], ["C", "4g", 0.2766, 0.3195, 0.0686], ["C", "4g", 0.3521, 0.3726, 0.8448], ["C", "4g", 0.3653, 0.4702, 0.0942], ["C", "4g", 0.3776, 0.3073, 0.3434], ["C", "4g", 0.4582, 0.4651, 0.3644], ["C", "4g", 0.4714, 0.1598, 0.3691], ["O", "4g", 0.075, 0.1882, 0.5855], ["O", "4g", 0.1619, 0.0204, 0.2002], ["O", "4g", 0.1956, 0.3975, 0.8016], ["O", "4g", 0.4239, 0.2348, 0.8746]], "relaxed_in": "r²SCAN+rVV10", "starting_structure": "a measured one from the Crystallography Open Database"}, "ground_state": {"method": "r²SCAN+rVV10", "program": "dft", "energy_above_hull_meV_per_atom": 219, "band_gap_eV": 2.76, "magnetic_order": "none"}, "notes_on_the_results": {"notes": ["Spin–orbit coupling doesn't change the gap in r²SCAN on this structure, and so is taken not to change HSE06's.", "The remaining notes are on the crystal's structure and ground state.", "Its cell's c ends 7% shorter than in the measured structure from which it began. The calculation leaves out thermal and zero-point expansion."]}, "run_times": {"this_property": ["HSE06 single point with band energies (78 atoms, 12 k-points, bands at 9 k-points): 74 s on 32 vCPUs (AMD EPYC).", "r²SCAN single point, 2 runs (78 atoms): 9 s (12 k-points) and 18 s (48 k-points) on 16 vCPUs (AMD EPYC).", "r²SCAN single point with band energies, 2 runs (78 atoms, 12 k-points): 20 s (bands at 31 k-points) and 39 s (bands at 59 k-points) on 16 vCPUs (AMD EPYC).", "r²SCAN+SOC single point with band energies (78 atoms, 12 k-points, with a search for the band edges over many further k-points): 45 s on 16 vCPUs (AMD EPYC).", "Together these used 74 vCPU-minutes.", "Of these, the runs added for a study of the band edges with spin–orbit coupling (methods run: r²SCAN, r²SCAN+SOC) used 35 vCPU-minutes.", "A calculation may also rest on runs that weren't added for it."]}}